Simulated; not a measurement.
{"formula": "Ag2CdGeS4", "space_group": "I-42m", "property": "spin–orbit splittings at the band edges", "method": {"name": "r²SCAN with spin–orbit coupling", "program": "dft", "known_error": "In our tests on 11 semiconductors with no atom heavier than tellurium, r²SCAN's split-off energies were typically 5% under the measured ones (in Carrier and Wei, arXiv:cond-mat/0403409), while its gaps are usually too narrow, and its spin splittings have had only one test against measurement (Sakano et al., arXiv:1205.3005)."}, "notes": ["The bands, and so the gap, were made self-consistent with spin–orbit coupling, with no atom moved.", "The remaining notes are on the crystal's structure and ground state.", "r²SCAN puts Cu's and Ag's filled d levels too high, so such a compound's gap is typically 0.6 to 1.1 eV too narrow, and can close."], "caution": "Some of these results are doubtful; see the notes after them.", "structure": {"cell": {"a": 5.608, "c": 11.711}, "sites": [["Ag", "4d", 0, 0.5, 0.25], ["Cd", "2a", 0, 0, 0], ["Ge", "2b", 0, 0, 0.5], ["S", "8i", 0.2248, 0.2248, 0.3847]], "relaxed_in": "r²SCAN", "starting_structure": "a calculated one from the Alexandria database"}, "values": {"r²SCAN_gap_without_the_coupling_eV": 0.96, "r²SCAN_gap_with_the_coupling_eV": 0.93, "valence_top_at": "Γ", "conduction_bottom_at": "Γ", "valence_spin_splitting_meV": 1, "valence_spin_splitting_coefficient_α_eV_Å": 0.08, "conduction_spin_splitting_meV": 0, "conduction_spin_splitting_coefficient_α_eV_Å": 0.1}, "measured": ["Measured on Ag2CdGeS4 (orthorhombic, Pna2_1, Pna21): band gap 2.32 eV.", "Measured on Ag2CdGeS4 (orthorhombic): band gap 2.32 eV."], "ground_state": {"method": "r²SCAN", "program": "dft", "energy_above_hull_meV_per_atom": 15, "magnetic_order": "none"}, "notes_on_the_results": {"notes": ["r²SCAN's gap with the coupling, 0.93 eV, is well under HSE06's with spin–orbit coupling, 1.61, which can make the spin splittings many times too large.", "Without the coupling, neither edge is a threefold level that lies clear of the other bands, so no split-off energy is given.", "Spins at the valence edge: the band's two branches lie within 1 meV of each other. Near Γ they part by 2αk, with a linear coefficient α of 0.08 eV Å across [0 0 1] and next to nothing along it. The two branches carry next to no spin.", "Spins at the conduction edge: the band's two branches lie within 1 meV of each other. Near Γ they part by 2αk, with a linear coefficient α of 0.10 eV Å across [0 0 1] and next to nothing along it. The spins turn the opposite way to k as k goes round the point, in Dresselhaus's pattern. Their component along any one axis makes up at most 50% of their squared length, with each direction of k weighted by its splitting squared.", "The remaining notes are on the crystal's structure and ground state.", "The crystal lies 15 meV per atom above another structure of this formula, one from the Materials Project in space group Pna2_1."]}, "run_times": {"this_property": ["r²SCAN+SOC single point with band energies (8 atoms, 75 k-points, with a search for the band edges): 50 s on 16 vCPUs (AMD EPYC)."]}}